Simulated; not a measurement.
{"formula": "YSc(AsO4)2", "space_group": "I-4m2", "property": "electronic permittivity and Born charges", "method": {"name": "HSE06 perturbation theory, with the ions held, on the structure from r²SCAN", "program": "dft", "known_error": "In our tests of HSE06 on 19 crystals without moments, the electronic permittivity was typically 2% from the measured one, and at worst 35% too low."}, "notes": ["The indices and the reflectance, at normal incidence, hold well below the gap and above the vibrations, and the polarisability is by Clausius and Mossotti's relation. A single permittivity is a mean over directions, and the single index and the reflectance follow from the mean electronic permittivity. The principal indices are listed lowest first, and the birefringence is their spread.", "Tensors have x along a and y in the plane of a and b, and a Born tensor is that of the atom at its site's listed position, with a row for each direction of the field. An element's sites are numbered in the structure's order.", "The structure's stability wasn't tested in HSE06.", "The remaining notes are on the crystal's structure and ground state.", "The gap in r²SCAN is typically 20 to 30% too narrow, by our tests."], "values": {"electronic_permittivity": 3.4, "refractive_index": 1.84, "principal_refractive_indices": [1.799, 1.799, 1.929], "birefringence": 0.13, "reflectance_below_the_gap": 0.088, "electronic_polarisability_Å3_per_formula_unit": 15.7, "electronic_permittivity_tensor": [[3.24, 0, 0], [0, 3.24, 0], [0, 0, 3.72]], "born_charges_e": [{"site": "Y", "mean": 3.97, "tensor": [[3.95, 0, 0], [0, 3.95, 0], [0, 0, 4.0]]}, {"site": "Sc", "mean": 4.16, "tensor": [[4.05, 0, 0], [0, 4.05, 0], [0, 0, 4.38]]}, {"site": "As1", "mean": 3.71, "tensor": [[3.49, 0, 0], [0, 3.49, 0], [0, 0, 4.15]]}, {"site": "As2", "mean": 3.63, "tensor": [[3.28, 0, 0], [0, 3.28, 0], [0, 0, 4.33]]}, {"site": "O1", "mean": -1.95, "tensor": [[-2.69, 0, -0.54], [0, -1.09, 0], [-0.44, 0, -2.07]]}, {"site": "O2", "mean": -1.92, "tensor": [[-2.52, 0, -0.45], [0, -1.09, 0], [-0.35, 0, -2.15]]}]}, "structure": {"cell": {"a": 6.917, "c": 6.192}, "sites": [["Y", "2a", 0, 0, 0], ["Sc", "2c", 0, 0.5, 0.25], ["As", "2b", 0, 0, 0.5], ["As", "2d", 0, 0.5, 0.75], ["O", "8i", 0.1878, 0, 0.6749], ["O", "8i", 0.3205, 0, 0.0669]], "relaxed_in": "r²SCAN", "starting_structure": "a calculated one from the Alexandria database"}, "ground_state": {"method": "r²SCAN", "program": "dft", "energy_above_hull_meV_per_atom": 19, "magnetic_order": "none"}, "run_times": {"this_property": ["HSE06 single point (12 atoms, 3×3×3 k-mesh): 11 s on 16 vCPUs (AMD EPYC).", "HSE06 DFPT permittivity and Born charges with their ground state (12 atoms, 3×3×3 k-mesh, further k-points of its own for the field's response): 20 s on 16 vCPUs (Intel Xeon).", "Together these used 8.3 vCPU-minutes."]}}